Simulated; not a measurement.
{"formula": "CeRhSi3", "space_group": "I4mm", "property": "relaxed structure and formation energy", "method": {"name": "r²SCAN", "program": "dft", "known_error": "On alloys and other crystals with few anions or none in our tests, it missed measured formation enthalpies by 0.05 eV per atom and volumes by 1.5% on average."}, "notes": ["A learned potential took the relaxation's first steps, and DFT finished it. No distortion of lower symmetry was looked for, except any that an order of spins or orbitals brings, so the crystal may be unstable against one.", "The hull is built from a list of measured and predicted phases of these elements, in the same method. Most of those were relaxed by a learned potential and then loosely by DFT, which in a few left the potential's cell as it was.", "In our tests the cohesive energies of 22 transition metals missed by 0.4 eV per atom on average, and a compound carries its elements' errors in proportion.", "The states at the Fermi level are averaged over about 0.1 eV.", "A label such as Si1 counts that element's sites, in the structure's order.", "The formation energy is relative to fcc Ce, fcc Rh and diamond Si.", "Our list of phases has no other structure of this formula, so none was compared.", "r²SCAN leaves the 4f electron of trivalent Ce at the Fermi level, which can make an insulator a metal. A partly filled 4f shell has several states in r²SCAN, and a calculation can end in one that is up to 0.1 eV per atom above the lowest.", "r²SCAN can give a metal moments that are too large, or that the real one lacks, and can choose the wrong order.", "The moment on Ce is the spin alone, without the orbital moment, which opposes the spin and is usually larger."], "values": {"formation_energy_eV_per_atom": -0.855, "energy_above_hull_meV_per_atom": 0, "cohesive_energy_eV_per_atom": 5.54, "band_gap_eV": 0.0, "states_at_fermi_level_per_eV_per_atom": 0.41, "unenhanced_sommerfeld_coefficient_mJ_per_K2_per_mol_of_atoms": 0.96, "density_g_per_cm3": 6.22, "volume_Å3_per_atom": 17.49, "magnetic_order": "antiferromagnetic", "kind_of_order_is_decided_in_this_method": true, "net_moment_μB_per_formula_unit": 0.0, "dimensions_of_bonding": 3, "is_polar": true, "nearest_neighbours_Å": {"Rh–Si": 2.36, "Ce–Si": 3.1}, "neighbours": {"Ce": "12 Si (4 at 3.10, 4 at 3.12 and 4 at 3.35 Å) and 5 Rh at 3.36 Å", "Rh": "5 Si (4 at 2.36 and 1 at 2.37 Å) and 5 Ce at 3.36 Å", "Si1": "1 Rh at 2.37 Å, 4 Si at 2.58 Å and 4 Ce at 3.10 Å", "Si2": "2 Rh at 2.36 Å, 2 Si at 2.58 Å and 4 Ce (2 at 3.12 and 2 at 3.35 Å) [4 more Si at 2.99 Å]"}, "lowest_mixture_of_other_formulas": [{"formula": "Ce2Rh3Si5", "space_group": "Ibam", "share_of_atoms": 0.667, "formation_energy_eV_per_atom": -1.01, "structure_is_from": "the Materials Project"}, {"formula": "CeSi2", "space_group": "I4_1/amd", "share_of_atoms": 0.2, "formation_energy_eV_per_atom": -0.676, "structure_is_from": "the Materials Project"}, {"formula": "Si", "share_of_atoms": 0.133}], "energy_above_that_mixture_meV_per_atom": -46}, "measured": ["The measured magnetic order of its Ce atoms is antiferromagnetic, a spin-density wave with k = (0.215, 0, 1/2), by neutron diffraction, at low temperature (quoted by Smidman et al., arXiv:1309.7840, 2013).", "The measured ordered moment of its Ce atoms is 0.12 μB, in a spin-density wave, by neutron diffraction (quoted by Smidman et al., arXiv:1309.7840, 2013). In Ce the orbital moment opposes the spin and is often the larger, so the measured moment can't be compared with a calculated spin, and any nearness of the two is chance.", "The measured Néel temperature of its Ce atoms is 1.6 K, from the heat capacity, on a single crystal (Staško et al., arXiv:2007.15315, 2020).", "The measured direction of the moments is in the basal plane, by neutron diffraction (quoted by Smidman et al., arXiv:1309.7840, 2013).", "The measured Weiss temperature is −128 K (quoted by Kimura and Bonalde, arXiv:1201.1648, 2012).", "The measured Weiss temperature is −112 K, along a, from the magnetic susceptibility, on a single crystal (quoted by Kawai, thesis, 2008).", "The measured Weiss temperature is −160 K, along c, from the magnetic susceptibility, on a single crystal (quoted by Kawai, thesis, 2008).", "The measured effective moment of the f ion is 2.65 μB, from the magnetic susceptibility, on a single crystal (quoted by Kawai, thesis, 2008).", "The measured Sommerfeld coefficient is 110 mJ/K² per mole of formula units (quoted by Pásztorová et al., arXiv:1902.10791, 2019).", "A real order can be non-collinear, or repeat over a longer distance than any of the few arrangements that are calculated.", "An ordered moment that is measured by neutrons includes the orbital part, and in an antiferromagnet is lowered by zero-point fluctuations of the spins, while a calculated one is the spin within a sphere.", "Measured: Sommerfeld coefficient 22 mJ/(K² mol of atoms).", "Measured: Sommerfeld coefficient 22 mJ/(K²·mol of atoms) (BaNiSn3 type, normal state).", "Measured: Sommerfeld coefficient 24 mJ/(K²·mol of atoms) (BaNiSn3 type).", "Measured: band gap 0 eV (BaNiSn3 type, a metal, no gap)."], "structure": {"cell": {"a": 4.223, "c": 9.807}, "sites": [["Ce", "2a", 0, 0, 0], ["Rh", "2a", 0, 0, 0.3429], ["Si", "2a", 0, 0, 0.5841], ["Si", "4b", 0, 0.5, 0.2346]], "relaxed_in": "r²SCAN", "before_relaxation": {"source": "a calculated one from the Materials Project", "space_group": "I4mm", "cell": {"a": 4.221, "c": 9.828}, "sites": [["Ce", "2a", 0, 0, 0], ["Rh", "2a", 0, 0, 0.3431], ["Si", "2a", 0, 0, 0.584], ["Si", "4b", 0, 0.5, 0.2343]]}}, "notes_on_the_results": {"notes": ["The relaxed crystal is itself among the listed phases, one from the Materials Project, and the Materials Project or the COD lists a sample in its space group."]}, "run_times": {"relaxation_and_ground_state": ["r²SCAN single point, 7 runs: from 14 s (5 atoms, 512 k-points, light settings) to 94 s (5 atoms, 1,152 k-points, spin-polarised) on 4 vCPUs (AMD EPYC), summing to 5.9 min.", "r²SCAN single point, 3 runs (spin-polarised): from 90 s (10 atoms, 256 k-points, light settings) to 3.2 min (20 atoms, 128 k-points, light settings) on 16 vCPUs (AMD EPYC), summing to 7.5 min.", "r²SCAN relaxation (5 atoms, 512 k-points, spin-polarised, 5 steps): 1.9 min on 4 vCPUs (AMD EPYC).", "r²SCAN relaxation (10 atoms, 576 k-points, spin-polarised, 4 steps): 7.0 min on 32 vCPUs (AMD EPYC).", "r²SCAN relaxation, with its SCF unconverged (10 atoms, 576 k-points, spin-polarised): 5.7 min on 16 vCPUs (AMD EPYC).", "r²SCAN single point with band energies (10 atoms, 576 k-points, bands at 314 k-points, spin-polarised): 2.6 min on 16 vCPUs (AMD EPYC).", "Together these used 8.4 vCPU-hours."]}}